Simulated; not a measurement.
{"formula": "RbK2AcI6", "space_group": "R3", "property": "Bader charges", "method": {"name": "r²SCAN+rVV10, with Bader's analysis of the density", "program": "our DFT code", "known_error": "In our tests on over 100 crystals, our DFT code's and VASP's mean charges of an element differed by 0.01 e in the median, and by about 0.3 e at most, in perchlorates, where our DFT code's match a calculation with all the electrons."}, "notes": ["A Bader charge is not an oxidation state: in a salt it's usually smaller, and in an alloy it also counts how the atoms share the space.", "Our own script averages the atoms' charges, and gives any maximum of the density on a bond between two like atoms of a non-metal or metalloid to those atoms.", "The values leave out spin–orbit coupling.", "The remaining notes are on the crystal's structure and ground state.", "The gap of a halide in r²SCAN+rVV10 is typically 25 to 35% too narrow, by our tests.", "With spin–orbit coupling a gap in r²SCAN+rVV10 is usually too narrow, so it needn't be nearer the real one than the gap without."], "structure": {"cell": {"a": 8.782, "c": 22.731}, "sites": [["Rb", "3a", 0, 0, 0], ["K", "3a", 0, 0, 0.2019], ["K", "3a", 0, 0, 0.7178], ["Ac", "3a", 0, 0, 0.5154], ["I", "9b", 0.0363, 0.334, 0.1063], ["I", "9b", 0.0573, 0.6888, 0.2739]], "relaxed_in": "r²SCAN+rVV10", "starting_structure": "a calculated one from the Alexandria database"}, "values": {"mean_charges_e": {"Rb": 0.84, "K": 0.84, "Ac": 2.07, "I": -0.76}, "mean_basin_volumes_Å3": {"Rb": 30.2, "K": 23.1, "Ac": 27.4, "I": 60.6}}, "ground_state": {"method": "r²SCAN+rVV10", "program": "our DFT code", "energy_above_hull_meV_per_atom": 73, "magnetic_order": "none"}, "notes_on_the_results": {"notes": ["The basins leave out 8% of the cell, where the density is under 0.001 electrons per bohr³."]}, "run_times": {"this_property": ["Our DFT code, r²SCAN+rVV10 single point with Bader charges (10 atoms, 98 k-points): 2.1 min on 4 vCPUs (Intel Xeon)."]}}